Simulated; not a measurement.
{"formula": "PbZrO3", "space_group": "R-3c", "property": "Seebeck coefficient against doping and temperature", "of": {"carriers": "holes"}, "method": {"name": "Boltzmann equation at a constant relaxation time, on HSE06's bands with spin–orbit coupling, as our own script fitted them to its levels and r²SCAN's", "program": "The DFT code and BoltzTraP2 26.3.1", "known_error": "In our only tests with gaps over 1 eV in r²SCAN, on three oxides and TiCoSb, whose gaps reach 2.2 eV, it fell short of all 14 measured coefficients, typically by a third."}, "notes": ["BoltzTraP2 interpolated the bands from 209 k-points that symmetry leaves distinct, and misses further points near the edges by about 1 meV.", "Each mass is that of one parabolic band with as many holes and the same conductivity or Seebeck coefficient.", "The values without an axis are for grains of all orientations side by side.", "While one sign of carrier conducts, the coefficient depends on how the relaxation time changes with energy, and not on its length. The second set of values has scattering in proportion to the density of states, which in doped crystals missed measurements by more, nearly always falling short, and sometimes had the wrong sign.", "The highest power factor is sought among the dopings of 10¹⁷ to 10²¹ per cm³ that give the coefficient the carriers' own sign, and leave the Fermi level within 0.5 eV of the gap.", "Doping only moves the Fermi level in the static crystal's bands, which is crude at 10²¹ per cm³. Phonon drag and polarons are left out, and whether the crystal can be so doped or so heated isn't calculated.", "The remaining notes are on the crystal's structure and ground state.", "The gap in r²SCAN is typically 20 to 30% too narrow, by our tests.", "With spin–orbit coupling a gap in r²SCAN is usually too narrow, so it needn't be nearer the real one than the gap without."], "caution": "The crystal's structure or ground state is in some doubt; see the notes after the results.", "values": {"net_doping_per_cm3": [1e+18, 1e+19, 1e+20, 1e+21], "seebeck_coefficient_microvolt_per_K": {"300 K": [553, 356, 171, 53], "600 K": [648, 450, 258, 100], "900 K": [706, 508, 313, 138]}, "seebeck_coefficient_with_scattering_by_density_of_states_microvolt_per_K": {"300 K": [498, 303, 124, 20], "600 K": [587, 390, 198, 46], "900 K": [640, 442, 247, 73]}, "seebeck_coefficient_by_axis_microvolt_per_K": {"a": {"300 K": [552, 356, 171, 53], "600 K": [648, 450, 257, 101], "900 K": [706, 508, 313, 139]}, "c": {"300 K": [554, 357, 172, 53], "600 K": [649, 451, 258, 100], "900 K": [706, 508, 312, 137]}}, "conductivity_over_relaxation_time_1e18_per_ohm_m_s": {"300 K": [0.04, 0.4, 3.8, 31], "600 K": [0.035, 0.35, 3.5, 29], "900 K": [0.031, 0.31, 3.0, 26]}, "conductivity_over_relaxation_time_by_axis_1e18_per_ohm_m_s": {"a": {"300 K": [0.039, 0.39, 3.8, 30], "600 K": [0.035, 0.35, 3.4, 29], "900 K": [0.031, 0.3, 3.0, 26]}, "c": {"300 K": [0.04, 0.4, 3.9, 32], "600 K": [0.036, 0.36, 3.5, 30], "900 K": [0.032, 0.31, 3.1, 26]}}, "fermi_level_below_the_valence_band_top_eV": {"300 K": [-0.1, -0.04, 0.03, 0.19], "600 K": [-0.26, -0.14, -0.01, 0.18], "900 K": [-0.45, -0.27, -0.09, 0.15]}, "conductivity_mass_in_electron_masses": {"300 K": [0.71, 0.71, 0.73, 0.92], "600 K": [0.8, 0.8, 0.82, 0.97], "900 K": [0.91, 0.91, 0.93, 1.1]}, "seebeck_mass_in_electron_masses": {"300 K": [1.6, 1.6, 1.6, 1.8], "600 K": [1.7, 1.7, 1.7, 1.8], "900 K": [1.7, 1.7, 1.7, 1.8]}, "highest_power_factor_over_relaxation_time_1e10_W_per_m_K2_s": {"300 K": 12, "600 K": 31, "900 K": 50}, "doping_at_that_power_factor_per_cm3": {"300 K": 2e+20, "600 K": 5e+20, "900 K": 8e+20}, "seebeck_coefficient_at_that_power_factor_microvolt_per_K": {"300 K": 137, "600 K": 140, "900 K": 156}, "gap_of_these_bands_eV": 3.42}, "structure": {"cell": {"a": 5.864, "c": 14.259}, "sites": [["Pb", "6a", 0, 0, 0.25], ["Zr", "6b", 0, 0, 0], ["O", "18e", 0.4346, 0, 0.25]], "relaxed_in": "r²SCAN", "starting_structure": "a calculated one from the Open Quantum Materials Database"}, "ground_state": {"method": "r²SCAN", "program": "dft", "energy_above_hull_meV_per_atom": 50, "magnetic_order": "none"}, "notes_on_the_results": {"notes": ["The bands are r²SCAN's, corrected by a fit to HSE06's own levels at 52 k-points. Near the edges the fit misses a point that is left out of it by about 2 meV, on average.", "The bands have a gap of 3.42 eV, against a gap of 2.83 eV in r²SCAN with spin–orbit coupling.", "Within 0.3 eV of their top, the valence bands have maxima at the zone-boundary point k = (0, 0.5, 1) (3 valleys). Here k is in the reciprocal axes of the conventional cell. Valleys with a barrier of under 15 meV between them count as one.", "The remaining notes are on the crystal's structure and ground state.", "Another structure of this formula, a measured one (COD 2003071) in space group Pbam, lies 16 meV per atom below the crystal."]}, "run_times": {"this_property": ["r²SCAN+SOC single point with band energies, 3 runs (10 atoms, 4×4×4 k-mesh): from 13 s (bands at 44 k-points) to 16 s (bands at 121 k-points) on 16 vCPUs (AMD EPYC), summing to 42 s.", "r²SCAN+SOC single point with band energies, 3 runs (10 atoms, 4×4×4 k-mesh): from 9 s to 11 s (both of those: bands at 6 k-points) on 4 vCPUs (AMD EPYC), summing to 31 s.", "Gaussian-process model of a hybrid's correction to the bands, 3 runs: 1 s each on 4 vCPUs (Intel Xeon), summing to 3 s.", "HSE06+SOC single point with band energies, 2 runs (10 atoms, 3×3×3 k-mesh, light settings): 69 s (bands at 20 k-points) and 1.8 min (bands at 26 k-points) on 16 vCPUs (AMD EPYC).", "BoltzTraP2, band interpolation and Boltzmann transport (10 atoms, 7 bands, 209 irreducible k-points): 5 s on 4 vCPUs (Intel Xeon).", "BoltzTraP2, band interpolation and search for valleys (10 atoms, 7 bands, 209 irreducible k-points): 3 s on 4 vCPUs (Intel Xeon).", "Together these used 61 vCPU-minutes."]}}